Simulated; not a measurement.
{"formula": "BaCa2ZnF8", "space_group": "P-1", "property": "relaxed structure and formation energy", "method": {"name": "r²SCAN", "program": "dft", "known_error": "On oxides and halides in our tests, it missed measured formation enthalpies by 0.07 eV per atom and volumes by 1% on average. Its competing phases and elements may have used any of our builds. Put on one zero, their energies agreed within 0.13 meV per atom in nine of ten, but about one magnetic run in fifty ended in another state."}, "notes": ["The hull is built from a list of measured and predicted phases of these elements, in the same method. Most of those were relaxed by a learned potential and then loosely by DFT, which in a few left the potential's cell as it was.", "A label such as F1 counts that element's sites, in the structure's order.", "The formation energy is relative to bcc Ba, fcc Ca, hcp Zn and F₂ molecules.", "Our list of phases has no other structure of this formula, so none was compared.", "The gap of a halide in r²SCAN is typically 25 to 35% too narrow, by our tests."], "structure": {"cell": {"a": 4.345, "b": 5.444, "c": 7.574, "alpha": 90.92, "beta": 85.96, "gamma": 87.83}, "sites": [["Ba", "1a", 0, 0, 0], ["Ca", "2i", 0.4488, 0.5117, 0.2677], ["Zn", "1b", 0, 0, 0.5], ["F", "2i", 0.0657, 0.3111, 0.7292], ["F", "2i", 0.1638, 0.171, 0.297], ["F", "2i", 0.3577, 0.7486, 0.5141], ["F", "2i", 0.4911, 0.7294, 1.0036]], "relaxed_in": "r²SCAN", "before_relaxation": {"source": "a calculated one from the Alexandria database", "space_group": "P-1", "cell": {"a": 4.305, "b": 5.633, "c": 7.789, "alpha": 88.7, "beta": 86.77, "gamma": 87.84}, "sites": [["Ba", "1a", 0, 0, 0], ["Ca", "2i", 0.4489, 0.504, 0.2644], ["Zn", "1b", 0, 0, 0.5], ["F", "2i", 0.0617, 0.3302, 0.7447], ["F", "2i", 0.1466, 0.168, 0.2951], ["F", "2i", 0.3656, 0.7457, 0.5014], ["F", "2i", 0.4904, 0.7267, 0.9949]]}}, "values": {"formation_energy_eV_per_atom": -3.713, "energy_above_hull_meV_per_atom": 115, "cohesive_energy_eV_per_atom": 4.94, "band_gap_eV": 5.78, "gap_is_direct": false, "least_direct_gap_eV": 5.99, "density_g_per_cm3": 4.04, "volume_Å3_per_atom": 14.88, "magnetic_order": "none", "dimensions_of_bonding": 3, "is_polar": false, "nearest_neighbours_Å": {"Zn–F": 1.92, "Ca–F": 2.25, "Ba–F": 2.55}, "neighbours": {"Ba": "8 F at 2.55 to 2.70 Å", "Ca": "7 F at 2.25 to 2.41 Å", "Zn": "6 F (2 at 1.92, 2 at 2.04 and 2 at 2.44 Å)", "F1": "2 Ca at 2.35 and 2.40 Å, 1 Zn at 2.44 Å and 1 Ba at 2.69 Å", "F2": "1 Zn at 1.92 Å, 1 Ca at 2.27 Å and 1 Ba at 2.58 Å", "F3": "1 Zn at 2.04 Å and 2 Ca at 2.25 and 2.37 Å", "F4": "2 Ca at 2.34 and 2.41 Å and 2 Ba at 2.55 and 2.70 Å"}, "shortest_distances_of_other_pairs_Å": {"Ca–Ca": 3.58, "Ca–Zn": 3.6, "Ba–Zn": 3.79, "Ba–Ca": 3.91}, "lowest_mixture_of_other_formulas": [{"formula": "CaF2", "space_group": "Fm-3m", "share_of_atoms": 0.5, "formation_energy_eV_per_atom": -4.245, "structure_is_from": "the Materials Project"}, {"formula": "Ba6Zn7F26", "space_group": "C2/m", "share_of_atoms": 0.464, "formation_energy_eV_per_atom": -3.351, "structure_is_from": "the Materials Project"}, {"formula": "BaF2", "space_group": "Fm-3m", "share_of_atoms": 0.036, "formation_energy_eV_per_atom": -4.183, "structure_is_from": "the Materials Project"}], "energy_above_that_mixture_meV_per_atom": 115}, "notes_on_the_results": {"notes": ["DFT reaches this structure both by itself and after a learned potential has taken the relaxation's first steps. No distortion of lower symmetry was looked for, except any that an order of spins or orbitals brings, so the crystal may be unstable against one.", "Through its 8 F, Ba shares edges with 2 Ba, 6 Ca and 2 Zn, and corners with 2 Ca. Through its 7 F, Ca shares edges with 3 Ba, 2 Ca and 1 Zn, and corners with 1 Ba, 2 Ca and 3 Zn. Through its 6 F, Zn shares edges with 2 Ba and 2 Ca, and corners with 6 Ca.", "No moments survive from a start with parallel spins.", "The band gap is indirect, from the zone-boundary point k = (0.5, 0, 0.5) to Γ. The least direct gap lies at Γ. Here k is in the reciprocal axes of the conventional cell."]}, "run_times": {"relaxation_and_ground_state": ["The learned potential PET-MAD, first guess at the structure, which DFT may not use (12 atoms): 13 s on 4 vCPUs (AMD EPYC).", "r²SCAN single point, 2 runs (12 atoms, spin-polarised): 22 s (48 k-points) and 24 s (60 k-points) on 4 vCPUs (AMD EPYC).", "r²SCAN single point (12 atoms, 224 k-points): 14 s on 16 vCPUs (AMD EPYC).", "r²SCAN relaxation (12 atoms, 60 k-points, 6 steps): 9 s on 16 vCPUs (AMD EPYC).", "r²SCAN relaxation (12 atoms, 32 k-points, 6 steps): 15 s on 4 vCPUs (AMD EPYC).", "r²SCAN single point with band energies (12 atoms, 48 k-points, bands at 187 k-points): 10 s on 16 vCPUs (AMD EPYC).", "r²SCAN single point with band energies, 2 runs (12 atoms, 48 k-points): 11 s (bands at 15 k-points) and 13 s (bands at 29 k-points) on 4 vCPUs (AMD EPYC).", "Together these used 15 vCPU-minutes."]}}